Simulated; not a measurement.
{"series": "CF3CO*, on the clean faces of conductors", "what_changes": "the face", "about": "These values are gathered from the members' own records, and the series may have further members that aren't given here. A pair of members is compared in the methods that have both. The methods disagree on it if two put it in opposite orders, each by more than any stated margin, and it's otherwise too close to tell if one is within that margin. Signs are counted likewise. A percentage is null where the mean size is within the margin. Agreement between methods doesn't show that they're right.", "quantities": [{"quantity": "the energy of H2O(g) + 2 CH4(g) + 3 HF(g) → CF3CO* + 6.5 H2(g), in eV", "methods_and_checks": ["Plane-wave PAW DFT. rev-vdW-DF2 made the structures and vibrations, from starts that learned potentials proposed, and r²SCAN+rVV10, optB88-vdW and RPBE are single points on those structures. optB88-vdW is close kin to rev-vdW-DF2, so their agreement shows little, and RPBE has no dispersion, so it binds large fragments too weakly. A star marks what is adsorbed. Each fragment is alone in its cell on a clean face, where a film that grows is crowded and rough. Energies are electronic, with no zero-point energy unless they say so. Against 9 binding energies of H, O and small molecules on Ru, Rh and Ir, derived from measurements, the mean absolute error was 0.33 eV (29% of the mean size) in rev-vdW-DF2, 0.49 (43%) in r²SCAN+rVV10, 0.33 (29%) in optB88-vdW and 0.29 (25%) in RPBE. In rev-vdW-DF2, all of them were too strong. RPBE's error is mostly that of NH₃ and two alkanes, which it binds too weakly or not at all. In rev-vdW-DF2, 7 differences between them of over 0.2 eV (0.61 on average) were 25% off, and 100% had the right sign. So rev-vdW-DF2 missed our pass mark (0.2 eV and 25%, with differences under 50% off and 85% right in sign). Trends between faces are barely tested. No measured case had a halogen, a precursor or a large ligand, or was on Mo or a compound."], "members": [{"member": "Ir(100)", "rev-vdW-DF2": 3.15, "r²SCAN+rVV10": 3.2, "optB88-vdW": 3.04, "RPBE": 4.68}, {"member": "Ir(111)", "rev-vdW-DF2": 3.64, "r²SCAN+rVV10": 3.71, "optB88-vdW": 3.49, "RPBE": 4.97}, {"member": "Ir(211)", "rev-vdW-DF2": 3.12, "r²SCAN+rVV10": 3.22, "optB88-vdW": 2.98, "RPBE": 4.29}, {"member": "Rh(100)", "rev-vdW-DF2": 3.15, "r²SCAN+rVV10": 3.16, "optB88-vdW": 3.02, "RPBE": 4.66}, {"member": "Rh(111)", "rev-vdW-DF2": 3.63, "r²SCAN+rVV10": 3.69, "optB88-vdW": 3.49, "RPBE": 5.1}, {"member": "Rh(211)", "rev-vdW-DF2": 3.46, "r²SCAN+rVV10": 3.53, "optB88-vdW": 3.33, "RPBE": 4.9}, {"member": "Ru(0001)", "rev-vdW-DF2": 3.48, "r²SCAN+rVV10": 3.62, "optB88-vdW": 3.35, "RPBE": 5.0}], "agreement": {"margin": 0.05, "all methods but RPBE": {"on_each_member's_sign": {"agree": 7, "disagree": 0}, "on_each_pair's_order": {"agree": 16, "disagree": 0, "too_close_to_tell": 5}}, "all methods": {"on_each_member's_sign": {"agree": 7, "disagree": 0}, "on_each_pair's_order": {"agree": 15, "disagree": 1, "too_close_to_tell": 5}}, "r²SCAN+rVV10 against rev-vdW-DF2": {"on_each_member's_sign": {"agree": 7, "disagree": 0}, "on_each_pair's_order": {"agree": 16, "disagree": 0, "too_close_to_tell": 5}, "mean_difference": 0.0714, "mean_absolute_difference_as_percent_of_the_mean_size": 2.1, "mean_absolute_difference_in_changes_between_members_as_percent_of_their_mean_size": 17.5}, "optB88-vdW against rev-vdW-DF2": {"on_each_member's_sign": {"agree": 7, "disagree": 0}, "on_each_pair's_order": {"agree": 16, "disagree": 0, "too_close_to_tell": 5}, "mean_difference": -0.133, "mean_absolute_difference_as_percent_of_the_mean_size": 3.9, "mean_absolute_difference_in_changes_between_members_as_percent_of_their_mean_size": 5.3}, "RPBE against rev-vdW-DF2": {"on_each_member's_sign": {"agree": 7, "disagree": 0}, "on_each_pair's_order": {"agree": 15, "disagree": 0, "too_close_to_tell": 6}, "mean_difference": 1.42, "mean_absolute_difference_as_percent_of_the_mean_size": 42.2, "mean_absolute_difference_in_changes_between_members_as_percent_of_their_mean_size": 53.7}}}]}